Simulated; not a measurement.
{"formula": "Cu2MoSe4", "space_group": "P-42m", "property": "point defect", "of": {"defect": "Br on Se's site"}, "method": {"name": "HSE06 supercell at one k-point, with the atoms held where r²SCAN+rVV10 left them after a search in PBEsol, and corrected for its size", "program": "VASP 6.6.1, with our DFT code for the band gap and the permittivities, and pydefect 0.10.1 for the correction"}, "notes": ["Charges from +1 to −1 were calculated, in a supercell of 56 atoms whose images lie 11.0 Å apart. There, at one mean-value k-point, away from Γ, VASP relaxed eleven defect structures with PBEsol, and then, with r²SCAN+rVV10, the best at each charge that the defect held. A relaxation stops, often at its first step in the second functional, once it is predicted to gain under 4 meV more in the first or 8 meV in the second, and that gain is counted. One that runs out of steps may have up to 50 meV left. The size correction (after Kumagai and Oba) uses a static permittivity of 6.4 to 8.6 by axis.", "Only the nearest neighbours are listed, so longer bonds may be left out.", "The remaining notes are on the crystal's structure and ground state.", "r²SCAN+rVV10 puts Cu's and Ag's filled d levels too high, so such a compound's gap is typically 0.6 to 1.1 eV too narrow, and can close."], "values": {"host_band_gap_eV": 1.35, "stable_charges": [1, 0], "further_charges_may_be_stable": true, "transition_levels": [{"charges": "+1/0", "above_valence_band_eV": 0.69, "below_conduction_band_eV": 0.66}]}, "structure": {"cell": {"a": 5.497, "c": 5.48}, "sites": [["Cu", "2e", 0.5, 0, 0], ["Mo", "1a", 0, 0, 0], ["Se", "4n", 0.2441, 0.2441, 0.2566]], "relaxed_in": "r²SCAN+rVV10", "starting_structure": "a calculated one from the Alexandria database"}, "ground_state": {"method": "r²SCAN+rVV10", "program": "our DFT code", "energy_above_hull_meV_per_atom": 45, "magnetic_order": "none"}, "notes_on_the_results": {"notes": ["VASP then ran HSE06 on four of the defect's structures and on the perfect cell, with the atoms held. Those are the states that were stable in r²SCAN or might become so, and the hybrid hasn't tested any other charge. The valence-band top is the perfect cell's highest level, moved by r²SCAN's step from its k-point to the true top, and the gap of 1.4 eV is HSE06's by our DFT code.", "As the Fermi level rises through the gap, the defect's charge goes from +1 to 0. (+1/0) lies 0.69 eV above the valence-band top and 0.66 eV below the conduction-band bottom. No negative state was found to be stable in the gap (but no starting structure put a second electron into the first one's distortion).", "Counting from the valence-band top, the study from r²SCAN+rVV10's energies, in the same gap, has (+1/0) at 0.69 eV. That study's energy at a charge of 0 isn't plain r²SCAN's, whose self-interaction tends to spread a carrier. The trapped electron's energy is taken from its orbital, as calculated in the same structure without that carrier. Not all of that study's levels are settled.", "At a charge of +1, it has 1 Mo at 2.44 Å and 2 Cu at 2.52 Å, where Se had 1 Mo at 2.36 Å and 2 Cu at 2.40 Å. At a charge of 0, with one unpaired electron and 73% of the atoms' spin on one Mo, it has 1 Mo at 2.48 Å and 2 Cu at 2.56 to 2.63 Å, where Se had 1 Mo at 2.36 Å and 2 Cu at 2.40 Å.", "With self-interaction taken out, the study in r²SCAN traps an electron 0.66 eV from the conduction-band bottom, at a charge of 0. Methods can differ by half an eV or more on such a carrier, even on one structure.", "The remaining notes are on the crystal's structure and ground state.", "Another structure of this formula, one built by analogy with a form of Cu₂WSe₄, in space group I-42m, lies 8 meV per atom below the crystal."], "on_the_method": {"known_error": "Twenty donors' levels were 0.13 eV from measured ones on average, but the eight deeper than 0.1 eV were 0.3 off and the worst 1.2."}}, "run_times": {"this_property": ["Our DFT code, r²SCAN single point, 2 runs (7 atoms): 7 s (54 k-points) and 14 s (250 k-points) on 4 vCPUs (AMD EPYC).", "Our DFT code, r²SCAN single point with band energies, 4 runs (7 atoms): from 11 s (108 k-points, bands at 4 k-points) to 22 s (128 k-points, bands at 99 k-points) on 4 vCPUs, summing to 61 s.", "Our DFT code, HSE06 single point with band energies (7 atoms, 5×5×5 k-mesh, bands at 6 k-points): 60 s on 16 vCPUs (AMD EPYC).", "Our DFT code, r²SCAN DFPT Γ-point phonons, permittivity and Born charges with their ground state (7 atoms, 128 k-points, further k-points of its own for the field's response): 34 s on 16 vCPUs (AMD EPYC).", "pydefect, finite-size charge corrections, 18 runs: 2 to 4 s each on 4 vCPUs, summing to 47 s.", "Its runs, timed or not, include those on the perfect crystal, and the semilocal search for the defect's structures."]}}